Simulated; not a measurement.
{"formula": "Hf3Ge2", "space_group": "P4/mbm", "property": "relaxed structure and ground state", "method": {"name": "PBEsol", "program": "VASP 6.6.1", "in_general": "The crystal is relaxed with density functional theory in VASP, a plane-wave PAW code, using PBEsol, a GGA functional, with spin. DFT starts from a learned potential's guess (PET-MAD or PET-OMat) where that lies near the starting structure, and from the starting structure too where the guess goes far. A few collinear magnetic orders are tried wherever a moment survives, and the relaxation keeps the starting symmetry unless such an order lowers it. All this is at 0 K, for perfectly ordered crystals, without zero-point energy, spin–orbit coupling, a Hubbard U or long-range dispersion forces. VASP gives the energies, forces and stresses, and our own optimiser moves the atoms and the cell, with the stress corrected for the finite cutoff."}, "structure": {"cell": {"a": 7.086, "c": 3.648}, "sites": [["Hf", "2a", 0, 0, 0], ["Hf", "4h", 0.1704, 0.6704, 0.5], ["Ge", "4g", 0.3694, 0.8694, 0]], "relaxed_in": "PBEsol", "starting_structure": "a calculated one from the Materials Project", "before_relaxation": {"space_group": "P4/mbm", "cell": {"a": 7.1, "c": 3.701}, "sites": [["Hf", "2a", 0, 0, 0], ["Hf", "4h", 0.17, 0.67, 0.5], ["Ge", "4g", 0.3695, 0.8695, 0]]}}, "values": {"volume_Å3_per_atom": 18.32, "density_g_per_cm3": 12.34, "formation_energy_eV_per_atom": -0.768, "band_gap_eV": 0.0, "magnetic_order": "none"}, "notes_on_the_results": {"notes": ["Relaxed Hf₃Ge₂: space group P4/mbm, 10 atoms in the primitive cell, 18.32 Å³ per atom, 12.34 g/cm³", "Neighbours: Hf1 has 4 Ge at 2.78 Å and 10 Hf (8 at 3.20 and 2 at 3.65 Å). Hf2 has 6 Ge (2 at 2.70 and 4 at 2.82 Å) and 5 Hf (4 at 3.20 and 1 at 3.42 Å). Ge has 1 Ge at 2.62 Å and 8 Hf (2 at 2.70, 2 at 2.78 and 4 at 2.82 Å).", "Formation energy: −0.768 eV per atom, from hcp Hf (space group P6_3/mmc) and Ge (space group Fd-3m).", "Magnetism: no moments. No lower state came from starting with parallel spins.", "Band gap (PBEsol): none, so it is a metal. The density of states at the Fermi level, averaged over about 0.1 eV, is 0.69 per eV per atom."]}, "run_times": {"this_calculation": ["VASP, PBEsol single point, 4 runs (10 atoms): from 26 s (24 k-points, spin-polarised, light settings) to 5.8 min (160 k-points, spin-polarised, light settings) on 16 vCPUs, summing to 10 min.", "The learned potential PET-OMat, finite-difference Hessian to precondition DFT's relaxation (10 atoms): 9 s on 4 vCPUs (AMD EPYC).", "VASP, PBEsol relaxation (10 atoms, 108 k-points, 4 steps): 5.0 min on 16 vCPUs (AMD EPYC).", "VASP, PBEsol single point with band energies (10 atoms, 224 k-points, bands at 74 k-points): 4.7 min on 16 vCPUs (AMD EPYC).", "Together these used 5.3 vCPU-hours."]}}